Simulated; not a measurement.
{"formula": "Mg2CoRhAs2", "space_group": "Ibam", "property": "magnetic ground state among collinear orders", "method": {"name": "r²SCAN", "program": "dft", "known_error": "On metals of V to Ni other than oxides and halides in our tests, it told rightly whether a magnet has a net moment or is an antiferromagnet in 82 of 96, made strong magnets' net moments 14% too large on average, and gave moments to 13 of 22 that have no magnetic order. Its competing phases and elements may have used any of our builds. Put on one zero, their energies agreed within 0.13 meV per atom in nine of ten, but about one magnetic run in fifty ended in another state."}, "notes": ["The moments are spins alone, and a site's is that within a sphere whose radius is about 0.4 of its atom's shortest bond.", "r²SCAN puts the magnetic metals Cr, Fe and Co too low in energy beside many of their compounds, so one that has been made can seem unstable, most of all where that element is among its competing phases.", "Plain r²SCAN's moments in the antiferromagnetic metals that we tested were about right where the measured ones are large, but 1 to 2 μB too high where those are about 2 μB or less. Plain r²SCAN also gives moments, small or large, to many metals that have no magnetic order."], "caution": "Some of these results are doubtful; see the notes after them.", "values": {"magnetic_order": "antiferromagnetic", "kind_of_order_is_decided_in_this_method": true, "net_moment_μB_per_formula_unit": 0.0, "site_moments_μB": {"Co": [1.31, -1.31]}, "list_of_orders": [{"order": "the ground state's order (spins opposed in none of the Co–Co pairs at 2.83 Å, all at 5.74 Å and half at 6.64 Å)", "energy_meV_per_magnetic_atom": -9.2}, {"order": "spins opposed in none of the Co–Co pairs at 2.83 Å, none at 5.74 Å and all at 6.64 Å", "energy_meV_per_magnetic_atom": -6.8}, {"order": "parallel spins", "energy_meV_per_magnetic_atom": 0}, {"order": "spins opposed in half of the Co–Co pairs at 2.83 Å, none at 5.74 Å and half at 6.64 Å", "energy_meV_per_magnetic_atom": 27}, {"order": "spins opposed in all of the Co–Co pairs at 2.83 Å, none at 5.74 Å and none at 6.64 Å", "energy_meV_per_magnetic_atom": 43}]}, "structure": {"cell": {"a": 5.713, "b": 12.037, "c": 5.66}, "sites": [["Mg", "8j", 0.2393, 0.3439, 0], ["Co", "4a", 0, 0, 0.25], ["Rh", "4b", 0.5, 0, 0.25], ["As", "8j", 0.2246, 0.1205, 0]], "relaxed_in": "r²SCAN", "starting_structure": "a calculated one from the Alexandria database"}, "ground_state": {"method": "r²SCAN", "program": "dft", "energy_above_hull_meV_per_atom": 102}, "notes_on_the_results": {"notes": ["By their coarse meshes of k-points, the list's energies can be several meV off.", "Spins are parallel out to 5.66 Å, and opposed in all of the Co–Co pairs at 5.71 Å and in all at 6.38 Å. The spins form alternating (110) layers, 5.2 Å apart.", "This is the lowest state found from nine collinear starts. The list's distances and energies, per Co, are from rougher runs with fewer k-points, on the structure relaxed from parallel spins. With the two compared states relaxed and with the full k-points, this state lies 10.3 meV per Co below parallel spins. The list leaves out further states, from +33 up."]}}